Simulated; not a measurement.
{"step": "SiBr2N(CH3)2* → N(CH3)2* + SiBr2*", "face": "NbSi₂(10-12)", "about": "Part of a network of reactions for the thermal atomic layer deposition of NbSi2 on itself. The slab was cut from the crystal at rev-vdW-DF2's lattice (a = 4.810, c = 6.607 Å), and is 7.6 Å thick, with its lowest 52% of atoms held and Si outermost. In rev-vdW-DF2 it had the lowest surface energy, by only 1 to 3%, of 24 endings of 6 low-index faces that aren't polar, each in its smallest cell, at chemical potentials midway between those of the film's equilibria with its two neighbouring solids. In rev-vdW-DF2's tests of this slab with Cl, CO and an adatom, a finer k-mesh than the energies' moved an energy of adsorption by up to 0.006 eV (0.5%), a wider cell (where the site was the same) by 0.01 eV (1.0%), and more held layers by 0.03 eV (2.5%), where the percentages are of those energies' mean size.", "method": "Plane-wave PAW DFT in our DFT code. rev-vdW-DF2 made the structures and vibrations, from starts that learned potentials proposed, and r²SCAN+rVV10, optB88-vdW and RPBE are single points on those structures. optB88-vdW is close kin to rev-vdW-DF2, so their agreement shows little, and RPBE has no dispersion, so it binds large fragments too weakly. A star marks what is adsorbed. Each fragment is alone in its cell on a clean face, where a film that grows is crowded and rough. Energies are electronic, with no zero-point energy unless they say so. The slab is Nb27Si60, with its lowest 45 atoms held, in a cell of 1.53 nm² by 25 Å, with a dipole correction. Its k-mesh is 2×2 shifted for structures and 3×3 shifted for energies, which are extrapolated from a Gaussian smearing of 0.2 eV. Each energy had a search for lower electronic states. rev-vdW-DF2's also tested for a magnet, and the other methods have spin only where it found one. Wavenumbers are with the slab held still, so by the reduced mass the stretch of a bond to one of its atoms is too low, by up to about half where that atom is much the lighter. Reactants and products are each at their lowest found, and apart, from runs that aren't among those timed here. Atoms count as bonded within 1.22 times the sum of their covalent radii plus 0.1 Å, and hollows of different stacking aren't told apart.", "search": "The learned potential PET-MAD began 18 scans and 40 guesses with the bonds half made, and refined the lowest, which it also tried at 24 other places. Another learned potential climbed from 32 copies of the lowest tops. DFT tried 3 of the lowest paths, and a lower one may exist. Moves between sites and conformers are taken to be faster than the step. One calculator jumped between all these structures, which is the likely cause of any warning on its trajectory's energy.", "known_errors": ["Against 15 barriers of small molecules on Ru, Rh, Ir and NiAl, derived from measurements (three are those of functionals that match molecular beams, one of them RPBE), the mean absolute error was 0.41 eV (46% of the mean size) in rev-vdW-DF2, 0.50 (55%) in r²SCAN+rVV10, 0.35 (39%) in optB88-vdW and 0.16 (18%) in RPBE. On average rev-vdW-DF2 put the 7 from the gas 0.56 eV (77%) too low, the 5 splittings on the surface 0.29 eV (31%) too low and the 3 recombinations 0.28 eV (22%) too high. In rev-vdW-DF2, 29 differences between them of over 0.2 eV (0.87 on average) were 58% off, and 86% had the right sign. So rev-vdW-DF2 missed our pass mark (0.2 eV and 25%, with differences under 50% off and 85% right in sign). RPBE met it. Trends between faces are barely tested. No measured case had a halogen, a precursor or a large ligand, or was on Mo or a silicide.", "A random 162 steps were searched again on PET-MAD alone, about three times as hard and from another seed. In rev-vdW-DF2 its top was over 0.1 eV lower (about 14% of a typical barrier) in 24, and that much higher in 11. Only 10 of the lower ones were converged saddles that lead to the products, and those were at most 0.5 eV lower.", "As a test of the program alone, VASP made r²SCAN+rVV10 single points on the same structures for 1099 steps of smaller fragments without spin. Its barriers differed from our DFT code's by a mean 0.004 eV (0.6% of their mean size), and by at most 0.03."], "outcome": "The top is a saddle that was converged on DFT's forces, with a negative curvature along its mode. DFT relaxations from its two sides gave the structures before and after it. Those could stop at 0.05 eV/Å, so either may be a shelf and no true minimum.", "top_above_the_reactants_eV": {"rev-vdW-DF2": 0.53, "r²SCAN+rVV10": 0.6, "optB88-vdW": 0.51, "RPBE": 0.44, "range": "0.16 eV, 31% of their mean size (0.09 eV without RPBE)"}, "reaction_energy_eV": {"rev-vdW-DF2": 0.09, "r²SCAN+rVV10": 0.13, "optB88-vdW": 0.15, "RPBE": 0.16, "range": "0.07 eV, 53% of their mean size (0.06 eV without RPBE)", "signs": "agree"}, "rates": {"about": "By transition-state theory, at kT/h over the highest in free energy of the top and the two sides, with no tunnelling, diffusion or count of equivalent paths. Where two fragments meet, a constant is per site, and is to be multiplied by both coverages. The adsorbate's atoms vibrate harmonically on a rigid slab, with imaginary modes and those under 50 cm⁻¹ raised to that, which understates the entropy of what is loosely bound.", "°C": [200, 300, 400], "forward": {"rev-vdW-DF2_zero_point_change_to_the_top_eV": -0.05, "rev-vdW-DF2_prefactor_over_the_top_at_300_°C_per_s": "1.5e+13", "log10_rate_constant_per_s": {"rev-vdW-DF2": [8.0, 9.0, 9.6], "r²SCAN+rVV10": [7.2, 8.3, 9.1], "optB88-vdW": [8.2, 9.1, 9.8], "RPBE": [9.0, 9.8, 10.3], "range": [1.8, 1.5, 1.2], "range_without_RPBE": [1.0, 0.8, 0.7]}}, "backward": {"rev-vdW-DF2_zero_point_change_to_the_top_eV": -0.03, "rev-vdW-DF2_prefactor_over_the_top_at_300_°C_per_s": "7.5e+12", "log10_rate_constant_per_s": {"rev-vdW-DF2": [8.4, 9.2, 9.8], "r²SCAN+rVV10": [8.1, 9.0, 9.6], "optB88-vdW": [9.3, 9.9, 10.4], "RPBE": [10.1, 10.6, 11.0], "range": [2.0, 1.6, 1.4], "range_without_RPBE": [1.2, 0.9, 0.8]}}}, "in_rev-vdW-DF2": {"apart": {"SiBr2N(CH3)2*": "N to 1 Si; Si to 1 Nb and 1 Si", "SiBr2*": "Si to 1 Nb and 1 Si; Br to 1 Nb", "N(CH3)2*": "N to 1 Nb and 1 Si"}, "along_the_path": {"before": {"eV_against_the_top_on_the_structures_mesh": -0.5, "parting_N5–Si10_Å": 1.96, "bonded": "N to 1 Si; Si to 1 Nb and 1 Si"}, "top": {"eV_against_the_top_on_the_structures_mesh": 0.0, "parting_N5–Si10_Å": 3.0, "bonded": "N to 1 Si; Si to 1 Nb and 2 Si"}, "after": {"eV_against_the_top_on_the_structures_mesh": -0.06, "parting_N5–Si10_Å": 3.59, "bonded": "N to 1 Si; Si to 1 Nb and 1 Si"}}, "at_the_top": {"bonds_to_the_slab_Å": {"N5–Si(s)": [1.76], "Si10–Nb(s)": [2.51], "Si10–Si(s)": [2.63, 2.93]}, "own_bonds_Å": {"C1–N5": 1.46, "N5–C6": 1.46, "Si10–Br11": 2.26, "Si10–Br12": 2.27}, "bader_charge_e": -0.9, "bader_charges_e": {"C1": 0.33, "N5": -1.41, "C6": 0.32, "Si10": 1.05, "Br11": -0.63, "Br12": -0.62}, "work_function_eV": {"clean": 4.98, "with_it": 4.8}, "d_band_centre_of_the_bonded_atoms_when_clean_eV": 0.64, "largest_move_of_a_slab_atom_Å": 0.19, "wavenumbers_cm-1": "35i 26 45 61 78 82 90 116 152 167 188 241 281 294 313 380 427 524 933 1038 1065 1109 1140 1232 1385 1409 1412 1425 1430 1449 2843 2875 2933 2946 2989 3003", "structure_Å": "C1 0.00 0.00 2.46; H2 -0.49 -0.87 2.00; H3 -0.29 0.02 3.53; H4 1.10 -0.14 2.40; N5 -0.43 1.23 1.82; C6 0.18 2.41 2.43; H7 -0.20 3.33 1.96; H8 1.28 2.40 2.30; H9 -0.05 2.45 3.51; Si10 -3.10 2.60 1.66; Br11 -3.29 4.10 3.34; Br12 -3.64 0.66 2.73; Si(s) -0.96 1.30 0.15; Nb(s) -2.63 3.18 -0.73; Si(s) -5.00 2.03 -0.07"}}, "run_times": ["a search for a fragment's poses with the learned potential PET-MAD (99 atoms): 891 s on 16 vCPUs (AMD EPYC).", "a search for a step's saddles with the learned potential PET-MAD (99 atoms): 970 s on 16 vCPUs (AMD EPYC).", "rev-vdW-DF2 search for a saddle and its ends in our DFT code, with the learned potential PET-MAD choosing the steps, 2 runs (99 atoms): 337 to 507 s each on 16 vCPUs (AMD EPYC).", "rev-vdW-DF2 relaxation of a slab in our DFT code (87 atoms): 33 s on 16 vCPUs (AMD EPYC).", "rev-vdW-DF2 single point on a slab in our DFT code, with a search for lower electronic states, 3 runs (87 to 99 atoms): 16 to 544 s each on 16 vCPUs (AMD EPYC, Intel Xeon).", "r²SCAN+rVV10 single point on a slab in our DFT code, with a search for lower electronic states, 2 runs (87 to 99 atoms): 89 to 342 s each on 16 vCPUs (AMD EPYC).", "optB88-vdW single point on a slab in our DFT code, with a search for lower electronic states, 2 runs (87 to 99 atoms): 48 to 232 s each on 16 vCPUs (AMD EPYC, Intel Xeon).", "RPBE single point on a slab in our DFT code, with a search for lower electronic states, 2 runs (87 to 99 atoms): 24 to 47 s each on 16 vCPUs (AMD EPYC).", "searches for saddles and their ends with a learned potential, and not DFT (99 atoms): 16 s on one shared H100.", "rev-vdW-DF2 force constants of an adsorbate by finite differences in our DFT code, 2 runs (99 atoms): 576 to 1,654 s each on 16 vCPUs (AMD EPYC, Intel Xeon)."]}